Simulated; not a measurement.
{"formula": "ZrWGe", "space_group": "Pnma", "property": "optical response and colour of a metal", "method": {"name": "r²SCAN", "program": "dft", "known_error": "In our tests on 21 metals, its reflectance near 633 nm missed the measured one by 4 percentage points in the median, but by 19 to 28 in copper, TiN and AuAl₂, and in an earlier test by 38 in VN."}, "notes": ["The spectrum is that of independent particles, without local fields or spin–orbit coupling. The free electrons' damping isn't calculated, but taken as 0.1 eV. The transitions between bands are smeared by 0.1 eV, and their lifetimes, which would smooth peaks and dips, are left out.", "A reflectance is a flat surface's at normal incidence, and the colour is that of its mirror reflection in daylight. They and ε are means over polarisations. The film is free-standing and has that mean ε, and the sunlight is AM1.5G. The sphere is far smaller than the wavelength, and a value for a range is a mean over photon energy.", "The lowest plasmon is taken as the first energy at which ε₁ rises through zero with an ε₂ under 2, or under 5 if that zero is sharp. The strongest peak of energy loss can lie far higher. Over 8 eV ε₁ often grazes zero, so the plasmon can be many eV wide, and another zero could have counted. Its energy hasn't been tested against measurement."], "structure": {"cell": {"a": 7.013, "b": 3.588, "c": 8.325}, "sites": [["Zr", "4c", 0.0464, 0.25, 0.1669], ["W", "4c", 0.1269, 0.25, 0.5579], ["Ge", "4c", 0.2505, 0.25, 0.8587]], "relaxed_in": "r²SCAN", "starting_structure": "a calculated one from the Alexandria database"}, "values": {"unscreened_plasma_energy_of_free_electrons_eV": 3.27, "least_unscreened_plasma_energy_over_polarisations_eV": 2.81, "polarisation_of_plasmon_and_onset": "along a", "lowest_plasmon_eV": 19.86, "interband_onset_eV": null, "reflectance_percent": {"450 nm": 48, "550 nm": 51, "633 nm": 50, "650 nm": 51}, "permittivity_at_633_nm": {"ε1": 5.3, "ε2": 20}, "interband_ε2": {"0.5 eV": 67, "0.75 eV": 44, "1 eV": 35, "1.25 eV": 26, "1.5 eV": 21, "2 eV": 20, "3 eV": 16, "5 eV": 11}, "colour_CIELAB": {"L*": 76, "a*": -1, "b*": 3, "C*": 3}, "sunlight_absorbed_by_an_opaque_piece_percent": 45, "daylight_through_a_10_nm_film_percent": 22, "width_of_hyperbolic_range_eV": 0.0, "absorption_of_a_small_sphere_in_water_um2_per_um3": {"400 to 700 nm": 12, "700 to 1350 nm": 5.2}, "mean_interband_ε2_from_800_to_2500_nm": 36}, "ground_state": {"method": "r²SCAN", "program": "dft", "energy_above_hull_meV_per_atom": 52, "magnetic_order": "none"}, "notes_on_the_results": {"notes": ["The free electrons' plasma energy is 3.27 eV (3.7 along a, 2.8 along b and 3.2 along c). The plasmon is given for light polarised along a, where the crystal conducts best. That polarisation's ε₁ first rises through zero at 1.49 eV, but with an ε₂ of 21 that is too damped to count as a plasmon. The lowest zero that is sharp, or has little loss, is the plasmon at 19.86 eV.", "Up to 8 eV, the mean ε₂ of the transitions between bands has a local peak of 10 at 7.4 eV. For light polarised along a, the ε₂ of the transitions between bands is already over 1 at 0.3 eV, the lowest energy that is looked at, so no onset is given. A clear window, in which it stays under 1 just above the plasmon, is looked for only where the plasmon lies under 5 eV.", "At 633 nm, depending on the polarisation, it reflects 51% along a, 52% along b and 48% along c, a contrast of 3 points by the unrounded values.", "The absorption of a small sphere of it in water has no strong, clear peak between 0.5 and 5 eV, but rises to 46 μm² per μm³ by 5 eV. The sphere's plasmon needs ε₁ near −3.5 and a small ε₂.", "From 5.62 eV to 7.42 eV, ε₁ is negative for one polarisation and positive for another, and that is the widest of several such stretches. But to count as hyperbolic it has to be larger in size than ε₂ in both, and no such range is 0.05 eV wide. Within that stretch it comes nearest at 7.26 eV, where ε is −2.4 + 9.1i along a, −0.17 + 8.9i along b and 3.2 + 12i along c."]}, "run_times": {"this_property": ["r²SCAN single point with independent-particle optics (12 atoms, 288 k-points, 144-point k-mesh for the optics, 184 bands, k·p interpolation between the k-points): 2.6 min on 4 vCPUs (AMD EPYC)."]}}